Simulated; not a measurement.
{"series": "Loss of H from CH3Z as a radical, in the gas", "what_changes": "the ligand Z, which stays", "about": "These values are gathered from the members' own records, and the series may have further members that aren't given here. A pair of members is compared in the methods that have both. The methods disagree on it if two put it in opposite orders, each by more than any stated margin, and it's otherwise too close to tell if one is within that margin. Signs are counted likewise. A percentage is null where the mean size is within the margin. Agreement between methods doesn't show that they're right.", "quantities": [{"quantity": "the reaction's enthalpy at 298 K, in kJ/mol", "methods_and_checks": ["Single points, in Gaussian bases, on PBE0-D3(BJ) structures, with shared vibrational and spin–orbit terms. CCSD(T) is in a triple-zeta basis, with MP2's correction to quadruple zeta. A member may never have been made. The check that follows covers only the members that are marked as within it. On 36 measured main-group bond enthalpies (nearly all to H, halogens or alkyls, and none of them to Ga or In), ωB97M-V is off by a mean of 10 kJ/mol (3.1%), and passes the marks that were set beforehand."], "members": [{"member": "CH4 (Z = H)", "note": "It's within the check.", "ωB97M-V": 438.7, "PBE0-D3(BJ)": 426.1, "r²SCAN-D4": 419.3, "ωB97M(2)": 440.6, "CCSD(T)": 436.2}, {"member": "CH3F (Z = F)", "note": "It's within the check.", "ωB97M-V": 420.3, "PBE0-D3(BJ)": 405.8, "r²SCAN-D4": 400.1, "ωB97M(2)": 422.6, "CCSD(T)": 421.8}, {"member": "CH3Cl (Z = Cl)", "note": "It's within the check.", "ωB97M-V": 414.4, "PBE0-D3(BJ)": 399.3, "r²SCAN-D4": 392.8, "ωB97M(2)": 416.4, "CCSD(T)": 414.6}, {"member": "CH3Br (Z = Br)", "note": "It's within the check.", "ωB97M-V": 420.6, "PBE0-D3(BJ)": 405.8, "r²SCAN-D4": 399.3, "ωB97M(2)": 422.5, "CCSD(T)": 420.3}, {"member": "CH3I (Z = I)", "note": "It's within the check.", "ωB97M-V": 422.6, "PBE0-D3(BJ)": 407.8, "r²SCAN-D4": 400.9, "ωB97M(2)": 424.1, "CCSD(T)": 421.4}], "agreement": {"margin": 4.0, "all methods": {"on_each_member's_sign": {"agree": 5, "disagree": 0}, "on_each_pair's_order": {"agree": 7, "disagree": 0, "too_close_to_tell": 3}}, "PBE0-D3(BJ) against ωB97M-V": {"on_each_member's_sign": {"agree": 5, "disagree": 0}, "on_each_pair's_order": {"agree": 7, "disagree": 0, "too_close_to_tell": 3}, "mean_difference": -14.4, "mean_absolute_difference_as_percent_of_the_mean_size": 3.4, "mean_absolute_difference_in_changes_between_members_as_percent_of_their_mean_size": 10.4}, "r²SCAN-D4 against ωB97M-V": {"on_each_member's_sign": {"agree": 5, "disagree": 0}, "on_each_pair's_order": {"agree": 7, "disagree": 0, "too_close_to_tell": 3}, "mean_difference": -20.8, "mean_absolute_difference_as_percent_of_the_mean_size": 4.9, "mean_absolute_difference_in_changes_between_members_as_percent_of_their_mean_size": 11.8}, "ωB97M(2) against ωB97M-V": {"on_each_member's_sign": {"agree": 5, "disagree": 0}, "on_each_pair's_order": {"agree": 7, "disagree": 0, "too_close_to_tell": 3}, "mean_difference": 1.92, "mean_absolute_difference_as_percent_of_the_mean_size": 0.5, "mean_absolute_difference_in_changes_between_members_as_percent_of_their_mean_size": 3.3}, "CCSD(T) against ωB97M-V": {"on_each_member's_sign": {"agree": 5, "disagree": 0}, "on_each_pair's_order": {"agree": 7, "disagree": 0, "too_close_to_tell": 3}, "mean_difference": -0.46, "mean_absolute_difference_as_percent_of_the_mean_size": 0.3, "mean_absolute_difference_in_changes_between_members_as_percent_of_their_mean_size": 18.5}}}, {"quantity": "the length of the bond that breaks, in Å", "methods_and_checks": ["Relaxed in PBE0-D3(BJ), in the DFT code. On 33 measured gas-phase bond lengths, PBE0-D3(BJ) is off by a mean of 0.009 Å (0.5%), and passes the marks that were set beforehand."], "members": [{"member": "CH4 (Z = H)", "PBE0-D3(BJ)": 1.089}, {"member": "CH3F (Z = F)", "PBE0-D3(BJ)": 1.091}, {"member": "CH3Cl (Z = Cl)", "PBE0-D3(BJ)": 1.086}, {"member": "CH3Br (Z = Br)", "PBE0-D3(BJ)": 1.085}, {"member": "CH3I (Z = I)", "PBE0-D3(BJ)": 1.085}]}]}